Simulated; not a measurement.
{"formula": "KCaBO3", "space_group": "C2/m", "property": "relaxed structure and formation energy", "method": {"name": "r²SCAN", "program": "dft", "known_error": "On oxides and halides in our tests, it missed measured formation enthalpies by 0.07 eV per atom and volumes by 1% on average. Its competing phases and elements may have used any of our builds. Put on one zero, their energies agreed within 0.13 meV per atom in nine of ten, but about one magnetic run in fifty ended in another state."}, "notes": ["The hull is built from a list of measured and predicted phases of these elements, in the same method. Most of those were relaxed by a learned potential and then loosely by DFT, which in a few left the potential's cell as it was.", "A label such as K1 counts that element's sites, in the structure's order.", "The formation energy is relative to bcc K, fcc Ca, α-rhombohedral B and O₂ molecules.", "The gap in r²SCAN is typically 20 to 30% too narrow, by our tests."], "caution": "Some of these results are doubtful; see the notes after them.", "values": {"formation_energy_eV_per_atom": -2.615, "energy_above_hull_meV_per_atom": 155, "cohesive_energy_eV_per_atom": 5.56, "band_gap_eV": 3.69, "gap_is_direct": true, "least_direct_gap_eV": 3.69, "density_g_per_cm3": 2.62, "volume_Å3_per_atom": 14.6, "magnetic_order": "none", "dimensions_of_bonding": 3, "is_polar": false, "nearest_neighbours_Å": {"B–O": 1.38, "Ca–O": 2.28, "K–O": 2.57}, "neighbours": {"K1": "6 O (4 at 2.65 and 2 at 2.79 Å)", "K2": "6 O (4 at 2.57 and 2 at 2.89 Å) [KO₆ octahedron, uneven bonds, angles 72 to 108°]", "Ca": "7 O at 2.28 to 2.80 Å", "B": "3 O (2 at 1.38 and 1 at 1.39 Å)", "O1": "1 B at 1.39 Å, 3 Ca (1 at 2.39 and 2 at 2.80 Å) and 2 K at 2.79 and 2.89 Å", "O2": "1 B at 1.38 Å, 2 Ca at 2.28 and 2.65 Å and 2 K at 2.57 and 2.65 Å"}, "shortest_distances_of_other_pairs_Å": {"Ca–B": 2.74, "K–K": 2.96, "K–Ca": 3.23, "Ca–Ca": 3.98}, "lowest_mixture_of_other_formulas": [{"formula": "KCa4(BO3)3", "space_group": "Ama2", "share_of_atoms": 0.708, "formation_energy_eV_per_atom": -3.029, "structure_is_from": "the Materials Project"}, {"formula": "K3BO3", "space_group": "P2_1/c", "share_of_atoms": 0.292, "formation_energy_eV_per_atom": -2.101, "structure_is_by_analogy": true}], "energy_above_that_mixture_meV_per_atom": 143}, "structure": {"cell": {"a": 11.288, "b": 5.382, "c": 5.914, "beta": 102.81}, "sites": [["K", "2a", 0, 0, 0], ["K", "2c", 0, 0, 0.5], ["Ca", "4i", 0.2817, 0, 0.2729], ["B", "4i", 0.3164, 0, 0.7471], ["O", "4i", 0.2203, 0, 0.8594], ["O", "8j", 0.1384, 0.2814, 0.3208]], "relaxed_in": "r²SCAN", "before_relaxation": {"source": "a guess, made by putting other elements into a structure that a learned potential had relaxed, and scaling its cell", "space_group": "C2/m", "cell": {"a": 9.326, "b": 5.445, "c": 6.176, "beta": 101.87}, "sites": [["K", "2a", 0, 0, 0], ["K", "2c", 0, 0, 0.5], ["Ca", "4i", 0.3268, 0, 0.269], ["B", "4i", 0.3344, 0, 0.7488], ["O", "4i", 0.2238, 0, 0.8456], ["O", "8j", 0.1106, 0.2966, 0.305]]}}, "notes_on_the_results": {"notes": ["DFT reaches this structure both by itself and after a learned potential has taken the relaxation's first steps. No distortion of lower symmetry was looked for, except any that an order of spins or orbitals brings, so the crystal may be unstable against one.", "The crystal's relaxation moved far from the starting structure.", "Through its 7 O, Ca shares edges with 4 Ca and 3 B, and corners with 2 Ca and 1 B. Through its 3 O, B shares edges with 3 Ca, and a corner with 1 Ca. That count leaves out K.", "The crystal lies 155 meV per atom above another structure of this formula, one from Alexandria in space group P6_3/mmc. That structure has a formation energy of −2.770 eV per atom and 13.4 Å³ per atom, and is listed with 12 atoms in its primitive cell. On its own mesh of k-points, that structure's gap is 4.1 eV in r²SCAN.", "No moments survive from a start with parallel spins.", "The band gap is direct, at Γ."]}, "run_times": {"relaxation_and_ground_state": ["The learned potential PET-MAD, first guess at the structure, which DFT may not use (12 atoms): 16 s on 4 vCPUs (Intel Xeon).", "r²SCAN single point, 2 runs (12 atoms, spin-polarised): 12 s (60 k-points) and 13 s (72 k-points) on 4 vCPUs (Intel Xeon).", "r²SCAN single point (12 atoms, 288 k-points): 6 s on 16 vCPUs (AMD EPYC).", "r²SCAN relaxation, 3 runs (12 atoms): from 7 s (48 k-points, 2 steps) to 14 s (60 k-points, 5 steps) on 4 vCPUs (AMD EPYC), summing to 32 s.", "r²SCAN single point with band energies (12 atoms, 60 k-points, bands at 130 k-points): 9 s on 16 vCPUs (AMD EPYC).", "r²SCAN single point with band energies (12 atoms, 60 k-points, bands at 20 k-points): 6 s on 4 vCPUs (AMD EPYC).", "Together these used 9.3 vCPU-minutes."]}}